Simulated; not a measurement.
{"formula": "SrCdSn2Cl8", "space_group": "P-1", "property": "orbital make-up of the electronic states", "method": {"name": "r²SCAN+rVV10, with Löwdin's projections of the states", "program": "our DFT code", "known_error": "In our tests on 61 crystals, our DFT code and VASP agreed within 0.05 eV on a centre and 1 point on a share nine times in ten, but another choice of orbitals often changes a share by 10 to 60% of itself, and typically moves a centre by 0.1 eV, or by 0.3 for an early metal's d and 0.7 for a metal's p."}, "notes": ["Our DFT code projects the states on free atoms' orbitals, made orthogonal by Löwdin's method, and our own script averages over energy, so counts and shares are approximate.", "A shell's centre is the mean energy of the middle 80% of its filled states, over all its element's atoms, and its marks are the means around their 10% and 90% points. Its count includes its share of the bonds, so a formally empty shell has one too.", "In our tests against measurement (in arXiv:1505.05245 and arXiv:2007.11150), r²SCAN put the d states of Zn and Cd 1.6 to 3.2 eV too high.", "Energies are from the valence-band top, and states are counted down to −17 eV. A shell may have gaps between its marks, so its centre is a mean and needn't be a level. Weight in a distant band can pull a mark far out, and the centre too.", "The shares of the highest filled and the lowest empty state are means over any states that are degenerate with them. Those within 0.3 eV can differ, since a flatter band nearby can outweigh that state.", "The empty d shell of Sr is projected on for the shares, and not for the counts.", "The d shell of Sr is wide enough to take in part of the neighbours' states, so its weight in the filled states can be too high.", "These states are calculated without spin–orbit coupling, which would split Sn 5p.", "The remaining notes are on the crystal's structure and ground state.", "The gap of a halide in r²SCAN+rVV10 is typically 25 to 35% too narrow, by our tests."], "caution": "Some of these results are doubtful; see the notes after them.", "values": {"filled_shells": {"Cd 4d": {"electrons_per_atom": 10.0, "centre_eV": -7.64, "lower_mark_eV": -7.8, "upper_mark_eV": -7.2}, "Sn 5s": {"electrons_per_atom": 1.9, "centre_eV": -4.31, "lower_mark_eV": -7.8, "upper_mark_eV": -0.2}, "Sn 5p": {"electrons_per_atom": 1.3, "centre_eV": null, "lower_mark_eV": null, "upper_mark_eV": -1.7}, "Cl 3p": {"electrons_per_atom": 5.6, "centre_eV": -2.45, "lower_mark_eV": -4.2, "upper_mark_eV": -1.3}}, "shares_within_0.3_eV_of_the_valence_band_top_percent": {"Cl 3p": 61, "Sn 5s": 31, "Sn 5p": 5, "Sr 4d": 1, "the rest": 2}, "shares_within_0.3_eV_of_the_conduction_band_bottom_percent": {"Sn 5p": 34, "Cl 3p": 13, "Sr 4d": 3, "the rest": 49}, "shares_of_the_highest_filled_state_percent": {"Cl 3p": 62, "Sn 5s": 32, "Sn 5p": 4, "Cd 4d": 1, "Sr 4d": 1, "the rest": 1}, "shares_of_the_lowest_empty_state_percent": {"Sn 5p": 29, "Cl 3p": 13, "Sr 4d": 6, "the rest": 52}}, "structure": {"cell": {"a": 5.995, "b": 6.643, "c": 8.637, "alpha": 90.89, "beta": 91.14, "gamma": 90.44}, "sites": [["Sr", "1a", 0, 0, 0], ["Cd", "1b", 0, 0, 0.5], ["Sn", "2i", 0.521, 0.5096, 0.261], ["Cl", "2i", 0.2083, 0.1853, 0.2751], ["Cl", "2i", 0.2707, 0.1091, 0.7353], ["Cl", "2i", 0.2403, 0.6737, 0.4545], ["Cl", "2i", 0.2602, 0.6439, 0.0374]], "relaxed_in": "r²SCAN+rVV10", "starting_structure": "a calculated one from the Alexandria database"}, "ground_state": {"method": "r²SCAN+rVV10", "program": "our DFT code", "energy_above_hull_meV_per_atom": 67, "magnetic_order": "none"}, "notes_on_the_results": {"notes": ["Part of Sn 5p lies far down, among the s bands, which pull its lower mark down to −14.8 eV, and can pull its centre too, which comes out at −5.03 eV, so neither is given as a value.", "The rest of the states lies in shells that aren't named, such as most elements' outer s, or in no orbital, as between the atoms. At the conduction-band bottom it is so large that the named shells are a poor description. Most metals' empty p shells aren't projected on, so their neighbours' counts and shares take in part of that weight."]}, "run_times": {"this_property": ["Our DFT code, r²SCAN+rVV10 single point with density of states, 2 runs (12 atoms, 60 k-points, 630-point k-mesh for the density of states): 37 to 91 s each on 16 vCPUs.", "Of these, the runs added for the analysis of the shells (methods run: r²SCAN+rVV10) used 9.9 vCPU-minutes.", "Of these, the runs added for the analysis of the band edges (methods run: r²SCAN+rVV10) used 24 vCPU-minutes.", "A calculation may also rest on runs that weren't added for it."]}}